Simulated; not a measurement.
{"formula": "CsH2PO4", "space_group": "P2_1", "property": "band gap under pressure", "method": {"name": "r²SCAN, from cells of slightly less and more volume with the shape and atoms relaxed, at 0 K", "program": "dft", "known_error": "In our tests of r²SCAN on nine mostly stiff crystals without moments, the gap's dE/d ln V was on average 1.0 eV from the measured one and its dE/dP 7 meV per GPa, though a soft crystal's error per GPa can be many times that."}, "notes": ["The remaining notes are on the crystal's structure and ground state.", "The gap in r²SCAN is typically 20 to 30% too narrow, by our tests."], "structure": {"cell": {"a": 4.917, "b": 6.312, "c": 7.988, "beta": 108.83}, "sites": [["Cs", "2a", 0.0235, 0, 0.2648], ["H", "2a", 0.1771, 0.4931, 0.3542], ["H", "2a", 0.5146, 0.2337, -0.0284], ["P", "2a", 0.4719, 0.9871, 0.7622], ["O", "2a", 0.1515, 0.9944, 0.6761], ["O", "2a", 0.3923, 0.4956, 0.392], ["O", "2a", 0.4135, 0.2964, 0.1211], ["O", "2a", 0.413, 0.6988, 0.1323]], "relaxed_in": "r²SCAN", "starting_structure": "a measured one, of the deuterated compound, from the Crystallography Open Database"}, "values": {"gap_slope_with_pressure_meV_per_GPa": 206, "gap_slope_with_log_volume_eV": -4.32, "least_direct_gap_slope_with_log_volume_eV": -4.55, "hydrostatic_bulk_modulus_GPa": 20.9}, "ground_state": {"method": "r²SCAN", "program": "dft", "energy_above_hull_meV_per_atom": 0, "band_gap_eV": 5.97, "magnetic_order": "none"}, "notes_on_the_results": {"notes": ["With 2% less and more volume (steps of 0.02 in ln V), and the shape and atoms relaxed, the pressure changes by +0.44 and −0.40 GPa, which is a bulk modulus of 20.9 GPa. Each 1% of volume changes a by 0.17%, b by 0.37% and c by 0.57%, and the angles too.", "The r²SCAN gap changes by +87 meV when squeezed and by −86 meV when stretched, so dE/d ln V is −4.32 eV and dE/dP is 206.4 meV per GPa.", "The least direct gap changes by +91 meV when squeezed and by −91 meV when stretched, so its dE/d ln V is −4.55 eV and its dE/dP is 217.2 meV per GPa."]}, "run_times": {"this_property": ["r²SCAN relaxation in a fixed cell, 9 runs (16 atoms, 162 k-points): from 15 s (2 steps) to 34 s (7 steps) on 16 vCPUs (AMD EPYC), summing to 3.6 min.", "r²SCAN single point with band energies, 2 runs (16 atoms, bands at 47 k-points): 7 s (40 k-points) and 10 s (54 k-points) on 16 vCPUs (AMD EPYC).", "r²SCAN single point with band energies (16 atoms, 40 k-points, bands at 47 k-points): 29 s on 4 vCPUs (AMD EPYC).", "Together these used 64 vCPU-minutes."]}}